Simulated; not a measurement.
{"material": "amorphous Ca₀.₇Si₀.₃O₀.₉₅N₀.₂₄ on GaN", "family": "amorphous insulators on GaN and silicon carbide", "design": {"channel": "GaN", "host": "Ca", "guest": "Si", "share": 0.3, "nitrogen": 0.2}, "what": "one periodic stack of amorphous Ca₀.₇Si₀.₃O₀.₉₅N₀.₂₄ and GaN(0001), with two interfaces", "formula": "Ca40Ga120H18N136O59Si17", "method": "Quenched from the melt with the learned potential PET-MAD, and partly relaxed in r²SCAN with the channel's inner planes held. The barriers use this stack's line-up, HSE06 edges for the channel, and dielectric-dependent PBE0 edges for the vibrating glass. The channel is two mirrored halves, whose backs are capped with hydrogen and face each other across a gap.", "check_against_measurements": {"summary": "Barriers for holes were compared with 18 photoemission values from three groups, mostly of simple oxides on GaN. A change of insulator within one group's values was 0.63 eV off, against 1.03 eV for predicting no change, but among the metal oxides alone it was hardly better than predicting no change. Barriers for electrons failed the same check (1.6 eV off, no better than no change), and oxynitrides, the interface's own dipole and the other properties are unchecked.", "properties": {"barrier for holes": {"bar": "missed, with an error in a change of 0.63 eV, where 0.5 was allowed and predicting no change gives 1.03", "least_change_taken_as_resolved": "0.65 eV"}}, "failed": {"barrier for electrons": "an error in a change of 1.63 eV, against a bar of 0.50 and 1.60 for predicting no change"}}, "known_limit": "Against 12 measured cases on GaN and SiC, ten of this method's conduction edges were within about 0.8 eV, as often high as low. MgO's was about 3 eV too low, and that of an oxide of Al and Ti 1.5 eV too high. So a change in the barrier for electrons between insulators was no better than predicting none.", "caveats": ["By our own rule, a cell is partly crystallised if its cations' strongest Bragg peak is over half a perfect crystal's. Glassy ones have 0.15 to 0.4 of it, and some lie between.", "The hybrid's gaps of these glasses can miss those of real films by about 2 eV either way. Silica's is 9.9 eV against a measured 8.9 (Afanas'ev and Stesmans, 2000), and MgO's barriers on GaN are 2.3 eV for holes and 0.1 for electrons, against a measured 1.2 and 2.8 (Supardan and colleagues, 2019)."], "quench_ps": 13.8, "partly_crystallised": false, "strongest_bragg_peak_of_the_cations": 0.201, "barriers_ev": {"electrons": 1.429, "holes": 0.232}, "r2scan_gap_at_one_k_point_ev": 0.986, "largest_force_left_ev_angstrom": 0.214, "structure_from_learned_potential": {"lattice_angstrom": [[9.567, 5.524, 0.0], [-9.567, 5.524, 0.0], [0.0, 0.0, 49.548]], "sites_fractional": [["Ga", 0.0025, 0.5031, 0.56], ["Ga", 0.1597, 0.8253, 0.5708], ["Ga", 0.0023, 0.0035, 0.5647], ["Ga", 0.1674, 0.3347, 0.5636], ["Ga", 0.3362, 0.6657, 0.5659], ["Ga", 0.3339, 0.1706, 0.5705], ["Ga", 0.4983, 0.4954, 0.5632], ["Ga", 0.6678, 0.8284, 0.5664], ["Ga", 0.492, 0.9938, 0.5676], ["Ga", 0.6742, 0.3395, 0.5679], ["Ga", 0.8322, 0.6698, 0.5566], ["Ga", 0.8264, 0.1566, 0.5661], ["N", 0.1705, 0.6683, 0.5533], ["N", 0.326, 0.9979, 0.5564], ["N", 0.1696, 0.1679, 0.5533], ["N", 0.3334, 0.5014, 0.552], ["N", 0.5025, 0.8337, 0.554], ["N", 0.503, 0.329, 0.554], ["N", 0.6623, 0.6624, 0.5514], ["N", 0.8332, 0.9971, 0.5522], ["N", 0.6625, 0.1645, 0.5558], ["N", 0.8362, 0.5028, 0.5517], ["N", 0.0024, 0.8355, 0.5537], ["N", 0.994, 0.3297, 0.5546], ["Ga", 0.1693, 0.6693, 0.5132], ["Ga", 0.3323, 0.0005, 0.5153], ["Ga", 0.1684, 0.1666, 0.5136], ["Ga", 0.3334, 0.501, 0.5128], ["Ga", 0.5007, 0.8341, 0.514], ["Ga", 0.4996, 0.3311, 0.5141], ["Ga", 0.6637, 0.6666, 0.5118], ["Ga", 0.8331, 0.9993, 0.5132], ["Ga", 0.6653, 0.1657, 0.5145], ["Ga", 0.8321, 0.4979, 0.5116], ["Ga", 0.0039, 0.8364, 0.5128], ["Ga", 0.9991, 0.3311, 0.513], ["N", 0.0, 0.5, 0.5009], ["N", 0.1667, 0.8333, 0.5009], ["N", 0.0, 0.0, 0.5009], ["N", 0.1667, 0.3333, 0.5009], ["N", 0.3333, 0.6667, 0.5009], ["N", 0.3333, 0.1667, 0.5009], ["N", 0.5, 0.5, 0.5009], ["N", 0.6667, 0.8333, 0.5009], ["N", 0.5, 0.0, 0.5009], ["N", 0.6667, 0.3333, 0.5009], ["N", 0.8333, 0.6667, 0.5009], ["N", 0.8333, 0.1667, 0.5009], ["Ga", 0.0, 0.5, 0.4614], ["Ga", 0.1667, 0.8333, 0.4614], ["Ga", 0.0, 0.0, 0.4614], ["Ga", 0.1667, 0.3333, 0.4614], ["Ga", 0.3333, 0.6667, 0.4614], ["Ga", 0.3333, 0.1667, 0.4614], ["Ga", 0.5, 0.5, 0.4614], ["Ga", 0.6667, 0.8333, 0.4614], ["Ga", 0.5, 0.0, 0.4614], ["Ga", 0.6667, 0.3333, 0.4614], ["Ga", 0.8333, 0.6667, 0.4614], ["Ga", 0.8333, 0.1667, 0.4614], ["N", 0.1667, 0.6667, 0.4485], ["N", 0.3333, 1.0, 0.4485], ["N", 0.1667, 0.1667, 0.4485], ["N", 0.3333, 0.5, 0.4485], ["N", 0.5, 0.8333, 0.4485], ["N", 0.5, 0.3333, 0.4485], ["N", 0.6667, 0.6667, 0.4485], ["N", 0.8333, 1.0, 0.4485], ["N", 0.6667, 0.1667, 0.4485], ["N", 0.8333, 0.5, 0.4485], ["N", 0.0, 0.8333, 0.4485], ["N", 1.0, 0.3333, 0.4485], ["Ga", 0.1667, 0.6667, 0.409], ["Ga", 0.3333, 1.0, 0.409], ["Ga", 0.1667, 0.1667, 0.409], ["Ga", 0.3333, 0.5, 0.409], ["Ga", 0.5, 0.8333, 0.409], ["Ga", 0.5, 0.3333, 0.409], ["Ga", 0.6667, 0.6667, 0.409], ["Ga", 0.8333, 1.0, 0.409], ["Ga", 0.6667, 0.1667, 0.409], ["Ga", 0.8333, 0.5, 0.409], ["Ga", 0.0, 0.8333, 0.409], ["Ga", 1.0, 0.3333, 0.409], ["N", 0.0, 0.5, 0.3961], ["N", 0.1667, 0.8333, 0.3961], ["N", 0.0, 0.0, 0.3961], ["N", 0.1667, 0.3333, 0.3961], ["N", 0.3333, 0.6667, 0.3961], ["N", 0.3333, 0.1667, 0.3961], ["N", 0.5, 0.5, 0.3961], ["N", 0.6667, 0.8333, 0.3961], ["N", 0.5, 0.0, 0.3961], ["N", 0.6667, 0.3333, 0.3961], ["N", 0.8333, 0.6667, 0.3961], ["N", 0.8333, 0.1667, 0.3961], ["Ga", 0.0, 0.5, 0.3566], ["Ga", 0.1667, 0.8333, 0.3566], ["Ga", 0.0, 0.0, 0.3566], ["Ga", 0.1667, 0.3333, 0.3566], ["Ga", 0.3333, 0.6667, 0.3566], ["Ga", 0.3333, 0.1667, 0.3566], ["Ga", 0.5, 0.5, 0.3566], ["Ga", 0.6667, 0.8333, 0.3566], ["Ga", 0.5, 0.0, 0.3566], ["Ga", 0.6667, 0.3333, 0.3566], ["Ga", 0.8333, 0.6667, 0.3566], ["Ga", 0.8333, 0.1667, 0.3566], ["N", 0.1667, 0.6667, 0.3437], ["N", 0.3333, 1.0, 0.3437], ["N", 0.1667, 0.1667, 0.3437], ["N", 0.3333, 0.5, 0.3437], ["N", 0.5, 0.8333, 0.3437], ["N", 0.5, 0.3333, 0.3437], ["N", 0.6667, 0.6667, 0.3437], ["N", 0.8333, 1.0, 0.3437], ["N", 0.6667, 0.1667, 0.3437], ["N", 0.8333, 0.5, 0.3437], ["N", 0.0, 0.8333, 0.3437], ["N", 1.0, 0.3333, 0.3437], ["H", 0.3333, 1.0, 0.3231], ["H", 0.1667, 0.1667, 0.3231], ["H", 0.3333, 0.5, 0.3231], ["H", 0.5, 0.8333, 0.3231], ["H", 0.6667, 0.6667, 0.3231], ["H", 0.6667, 0.1667, 0.3231], ["H", 0.8333, 0.5, 0.3231], ["H", 0.0, 0.8333, 0.3231], ["H", 1.0, 0.3333, 0.3231], ["Ga", 0.0025, 0.5006, 0.9997], ["Ga", 0.1646, 0.8299, 0.9968], ["Ga", 0.0001, 0.001, 0.005], ["Ga", 0.1671, 0.3348, 0.0009], ["Ga", 0.33, 0.667, 0.0019], ["Ga", 0.3324, 0.1696, 0.0011], ["Ga", 0.5002, 0.506, 0.997], ["Ga", 0.6729, 0.8393, 0.9996], ["Ga", 0.5101, 0.002, 0.0012], ["Ga", 0.6661, 0.3331, 0.9956], ["Ga", 0.8358, 0.6729, 0.0001], ["Ga", 0.839, 0.1753, 0.0016], ["N", 0.1652, 0.669, 0.014], ["N", 0.337, 0.0009, 0.0106], ["N", 0.1678, 0.1682, 0.0145], ["N", 0.3344, 0.5009, 0.0127], ["N", 0.5031, 0.8325, 0.013], ["N", 0.501, 0.338, 0.011], ["N", 0.667, 0.6696, 0.0123], ["N", 0.8346, 0.0046, 0.0144], ["N", 0.6692, 0.1729, 0.0132], ["N", 0.8325, 0.502, 0.0108], ["N", 0.0035, 0.8347, 0.0134], ["N", 0.0036, 0.3372, 0.0146], ["Ga", 0.1658, 0.6668, 0.0525], ["Ga", 0.3331, 0.9991, 0.0515], ["Ga", 0.1675, 0.1678, 0.0535], ["Ga", 0.3341, 0.4999, 0.0522], ["Ga", 0.5007, 0.8331, 0.0526], ["Ga", 0.5014, 0.335, 0.0512], ["Ga", 0.6662, 0.6667, 0.0519], ["Ga", 0.8325, 0.0005, 0.0533], ["Ga", 0.6671, 0.1686, 0.0523], ["Ga", 0.833, 0.4995, 0.0512], ["Ga", 0.001, 0.8321, 0.0527], ["Ga", 0.0007, 0.3342, 0.0531], ["N", 0.0, 0.5, 0.0653], ["N", 0.1667, 0.8333, 0.0653], ["N", 0.0, 0.0, 0.0653], ["N", 0.1667, 0.3333, 0.0653], ["N", 0.3333, 0.6667, 0.0653], ["N", 0.3333, 0.1667, 0.0653], ["N", 0.5, 0.5, 0.0653], ["N", 0.6667, 0.8333, 0.0653], ["N", 0.5, 0.0, 0.0653], ["N", 0.6667, 0.3333, 0.0653], ["N", 0.8333, 0.6667, 0.0653], ["N", 0.8333, 0.1667, 0.0653], ["Ga", 0.0, 0.5, 0.1048], ["Ga", 0.1667, 0.8333, 0.1048], ["Ga", 0.0, 0.0, 0.1048], ["Ga", 0.1667, 0.3333, 0.1048], ["Ga", 0.3333, 0.6667, 0.1048], ["Ga", 0.3333, 0.1667, 0.1048], ["Ga", 0.5, 0.5, 0.1048], ["Ga", 0.6667, 0.8333, 0.1048], ["Ga", 0.5, 0.0, 0.1048], ["Ga", 0.6667, 0.3333, 0.1048], ["Ga", 0.8333, 0.6667, 0.1048], ["Ga", 0.8333, 0.1667, 0.1048], ["N", 0.1667, 0.6667, 0.1178], ["N", 0.3333, 1.0, 0.1178], ["N", 0.1667, 0.1667, 0.1178], ["N", 0.3333, 0.5, 0.1178], ["N", 0.5, 0.8333, 0.1178], ["N", 0.5, 0.3333, 0.1178], ["N", 0.6667, 0.6667, 0.1178], ["N", 0.8333, 1.0, 0.1178], ["N", 0.6667, 0.1667, 0.1178], ["N", 0.8333, 0.5, 0.1178], ["N", 0.0, 0.8333, 0.1178], ["N", 1.0, 0.3333, 0.1178], ["Ga", 0.1667, 0.6667, 0.1573], ["Ga", 0.3333, 1.0, 0.1573], ["Ga", 0.1667, 0.1667, 0.1573], ["Ga", 0.3333, 0.5, 0.1573], ["Ga", 0.5, 0.8333, 0.1573], ["Ga", 0.5, 0.3333, 0.1573], ["Ga", 0.6667, 0.6667, 0.1573], ["Ga", 0.8333, 1.0, 0.1573], ["Ga", 0.6667, 0.1667, 0.1573], ["Ga", 0.8333, 0.5, 0.1573], ["Ga", 0.0, 0.8333, 0.1573], ["Ga", 1.0, 0.3333, 0.1573], ["N", 0.0, 0.5, 0.1702], ["N", 0.1667, 0.8333, 0.1702], ["N", 0.0, 0.0, 0.1702], ["N", 0.1667, 0.3333, 0.1702], ["N", 0.3333, 0.6667, 0.1702], ["N", 0.3333, 0.1667, 0.1702], ["N", 0.5, 0.5, 0.1702], ["N", 0.6667, 0.8333, 0.1702], ["N", 0.5, 0.0, 0.1702], ["N", 0.6667, 0.3333, 0.1702], ["N", 0.8333, 0.6667, 0.1702], ["N", 0.8333, 0.1667, 0.1702], ["Ga", 0.0, 0.5, 0.2097], ["Ga", 0.1667, 0.8333, 0.2097], ["Ga", 0.0, 0.0, 0.2097], ["Ga", 0.1667, 0.3333, 0.2097], ["Ga", 0.3333, 0.6667, 0.2097], ["Ga", 0.3333, 0.1667, 0.2097], ["Ga", 0.5, 0.5, 0.2097], ["Ga", 0.6667, 0.8333, 0.2097], ["Ga", 0.5, 0.0, 0.2097], ["Ga", 0.6667, 0.3333, 0.2097], ["Ga", 0.8333, 0.6667, 0.2097], ["Ga", 0.8333, 0.1667, 0.2097], ["N", 0.1667, 0.6667, 0.2226], ["N", 0.3333, 1.0, 0.2226], ["N", 0.1667, 0.1667, 0.2226], ["N", 0.3333, 0.5, 0.2226], ["N", 0.5, 0.8333, 0.2226], ["N", 0.5, 0.3333, 0.2226], ["N", 0.6667, 0.6667, 0.2226], ["N", 0.8333, 1.0, 0.2226], ["N", 0.6667, 0.1667, 0.2226], ["N", 0.8333, 0.5, 0.2226], ["N", 0.0, 0.8333, 0.2226], ["N", 1.0, 0.3333, 0.2226], ["H", 0.3333, 1.0, 0.2432], ["H", 0.1667, 0.1667, 0.2432], ["H", 0.3333, 0.5, 0.2432], ["H", 0.5, 0.8333, 0.2432], ["H", 0.6667, 0.6667, 0.2432], ["H", 0.6667, 0.1667, 0.2432], ["H", 0.8333, 0.5, 0.2432], ["H", 0.0, 0.8333, 0.2432], ["H", 1.0, 0.3333, 0.2432], ["Ca", 0.5223, 0.3369, 0.7385], ["Ca", 0.3836, 0.3502, 0.8305], ["Ca", 0.776, 0.5098, 0.867], ["N", 0.5707, 0.8036, 0.8188], ["N", 0.3313, 0.2058, 0.6096], ["O", 0.2374, 0.6822, 0.6952], ["O", 0.5472, 0.9533, 0.717], ["O", 0.1416, 0.1451, 0.9205], ["O", 0.6577, 0.4942, 0.6526], ["O", 0.7032, 0.0507, 0.9189], ["N", 0.8474, 0.1898, 0.9631], ["N", 0.7021, 0.8131, 0.6032], ["N", 0.6352, 0.0804, 0.8316], ["Ca", 0.6787, 0.5172, 0.9376], ["Ca", 0.7531, 0.1381, 0.7363], ["Ca", 0.9012, 0.8756, 0.8401], ["Ca", 0.4797, 0.7597, 0.695], ["O", 0.998, 0.3215, 0.9183], ["O", 0.189, 0.3521, 0.6009], ["O", 0.1932, 0.1849, 0.81], ["Ca", 0.1532, 0.8122, 0.7865], ["O", 0.4415, 0.8043, 0.6485], ["Ca", 0.1458, 0.5684, 0.7359], ["Si", 0.0089, 0.3278, 0.9514], ["Ca", 0.396, 0.991, 0.8424], ["O", 0.834, 0.7174, 0.9628], ["O", 0.4165, 0.1198, 0.9039], ["O", 0.4575, 0.9584, 0.6062], ["Ca", 0.3285, 0.6325, 0.8162], ["O", 0.4905, 0.5416, 0.8024], ["N", 0.0945, 0.7693, 0.6074], ["O", 0.5016, 0.531, 0.9599], ["N", 0.5258, 0.4083, 0.8926], ["O", 0.6513, 0.7167, 0.6729], ["Ca", 0.7726, 0.3057, 0.9212], ["Ca", 0.5561, 0.2902, 0.6313], ["Ca", 0.9123, 0.0961, 0.8997], ["Si", 0.3316, 0.3595, 0.6135], ["O", 0.8778, 0.867, 0.9182], ["O", 0.1963, 0.3685, 0.7167], ["O", 0.2714, 0.4558, 0.8475], ["Ca", 0.0219, 0.2194, 0.6314], ["N", 0.1391, 0.2939, 0.9628], ["O", 0.0001, 0.9973, 0.9647], ["O", 0.3291, 0.2535, 0.7641], ["O", 0.8189, 0.1081, 0.6033], ["Ca", 0.6037, 0.1771, 0.7911], ["O", 0.1741, 0.6605, 0.9184], ["O", 0.993, 0.0105, 0.6035], ["O", 0.6826, 0.5531, 0.7564], ["Si", 0.4998, 0.2516, 0.8832], ["Ca", 0.1699, 0.1169, 0.7273], ["Ca", 0.4517, 0.0648, 0.6933], ["O", 0.1438, 0.8666, 0.8672], ["N", 0.9349, 0.368, 0.7179], ["O", 0.0019, 0.6238, 0.7642], ["O", 0.813, 0.8167, 0.731], ["Si", 0.8326, 0.9644, 0.6132], ["O", 0.5534, 0.0027, 0.9636], ["O", 0.6674, 0.2752, 0.751], ["O", 0.8372, 0.5306, 0.9091], ["O", 0.347, 0.0622, 0.7964], ["Ca", 0.1424, 0.5003, 0.8878], ["O", 0.2393, 0.7708, 0.8281], ["O", 0.9602, 0.1304, 0.7146], ["N", 0.1392, 0.0136, 0.6773], ["O", 0.0156, 0.0681, 0.8645], ["O", 0.7685, 0.7493, 0.7963], ["Si", 0.6864, 0.6585, 0.7331], ["Ca", 0.3721, 0.4838, 0.7614], ["Ca", 0.5134, 0.8276, 0.7579], ["Si", 0.6259, 0.6863, 0.8145], ["O", 0.283, 0.1525, 0.9635], ["O", 0.7315, 0.3926, 0.6032], ["Ca", 0.8355, 0.3474, 0.6757], ["Si", 0.0995, 0.7371, 0.8462], ["Si", 0.2467, 0.1246, 0.786], ["O", 0.305, 0.6383, 0.7697], ["O", 0.6539, 0.2592, 0.8746], ["N", 0.1907, 0.7799, 0.6314], ["N", 0.715, 0.8852, 0.9608], ["O", 0.9953, 0.744, 0.8228], ["N", 0.0355, 0.3254, 0.6698], ["O", 0.5339, 0.6506, 0.7323], ["O", 0.8842, 0.2686, 0.8588], ["O", 0.622, 0.178, 0.6618], ["O", 0.852, 0.0212, 0.817], ["Ca", 0.2082, 0.5495, 0.6585], ["O", 0.4023, 0.1902, 0.8554], ["Ca", 0.0191, 0.7367, 0.9139], ["Si", 0.3518, 0.8069, 0.6217], ["O", 0.8877, 0.6984, 0.6684], ["Ca", 0.351, 0.3847, 0.9279], ["Ca", 0.857, 0.6128, 0.6217], ["O", 0.8399, 0.9979, 0.6455], ["Ca", 0.8232, 0.5733, 0.7965], ["N", 0.036, 0.489, 0.9623], ["Ca", 0.0343, 0.2237, 0.8354], ["Ca", 0.8743, 0.9459, 0.7727], ["Ca", 0.1631, 0.9883, 0.6292], ["Ca", 0.8994, 0.9381, 0.686], ["O", 0.6779, 0.6419, 0.8429], ["Si", 0.7085, 0.0368, 0.9511], ["O", 0.4778, 0.4864, 0.6004], ["O", 0.3684, 0.5665, 0.9073], ["Ca", 0.5326, 0.6566, 0.631], ["O", 0.6966, 0.5596, 0.7067], ["Si", 0.1377, 0.1446, 0.9528], ["Si", 0.8513, 0.8618, 0.95], ["N", 0.6865, 0.0199, 0.7779], ["Si", 0.7195, 0.6165, 0.675], ["Si", 0.7359, 0.238, 0.8467], ["Ca", 0.4849, 0.5773, 0.8728], ["Ca", 0.8352, 0.4832, 0.7373], ["Ca", 0.2734, 0.2721, 0.6789], ["O", 0.3409, 0.6759, 0.6039], ["Si", 0.168, 0.6555, 0.9511], ["Ca", 0.4883, 0.7162, 0.939], ["O", 0.7407, 0.3612, 0.8258], ["N", 0.1606, 0.8036, 0.9592], ["Ca", 0.1165, 0.7911, 0.6786], ["O", 0.0247, 0.5922, 0.8619], ["O", 0.3147, 0.6732, 0.9646], ["O", 0.114, 0.9987, 0.769], ["O", 0.6539, 0.3299, 0.9588], ["Si", 0.6862, 0.9815, 0.812], ["Ca", 0.3734, 0.0207, 0.9442], ["Si", 0.0309, 0.2992, 0.7046], ["Ca", 0.1982, 0.0758, 0.8823], ["O", 0.3922, 0.2165, 0.7064], ["O", 0.3354, 0.4216, 0.6441], ["Ca", 0.6395, 0.0229, 0.6374]]}, "structure_after_r2scan": {"lattice_angstrom": [[9.567, 5.524, 0.0], [-9.567, 5.524, 0.0], [0.0, 0.0, 49.548]], "sites_fractional": [["Ga", 0.0035, 0.4993, 0.5729], ["Ga", 0.1604, 0.8239, 0.5697], ["Ga", 0.0006, 0.0027, 0.5649], ["Ga", 0.1658, 0.3334, 0.564], ["Ga", 0.3322, 0.6642, 0.5658], ["Ga", 0.3349, 0.1697, 0.5702], ["Ga", 0.4985, 0.4956, 0.5634], ["Ga", 0.667, 0.8293, 0.5665], ["Ga", 0.4924, 0.9937, 0.5674], ["Ga", 0.6726, 0.3401, 0.568], ["Ga", 0.8319, 0.6657, 0.5583], ["Ga", 0.828, 0.16, 0.5656], ["N", 0.1674, 0.6652, 0.5538], ["N", 0.3277, 0.9985, 0.5557], ["N", 0.1692, 0.1663, 0.5534], ["N", 0.333, 0.5003, 0.5521], ["N", 0.501, 0.8328, 0.5538], ["N", 0.5011, 0.3291, 0.5535], ["N", 0.6634, 0.6631, 0.5519], ["N", 0.8324, 0.9971, 0.5521], ["N", 0.6613, 0.1641, 0.5553], ["N", 0.8372, 0.5009, 0.5527], ["N", 0.0006, 0.8348, 0.5537], ["N", 0.9955, 0.3288, 0.5543], ["Ga", 0.1657, 0.6658, 0.5149], ["Ga", 0.3323, 0.0002, 0.5154], ["Ga", 0.1683, 0.1671, 0.5141], ["Ga", 0.3328, 0.5008, 0.5132], ["Ga", 0.4997, 0.8334, 0.5143], ["Ga", 0.4999, 0.3313, 0.5143], ["Ga", 0.6646, 0.6665, 0.5125], ["Ga", 0.8333, 0.0001, 0.5134], ["Ga", 0.6653, 0.1661, 0.5148], ["Ga", 0.8346, 0.4974, 0.5137], ["Ga", 0.0031, 0.8357, 0.5134], ["Ga", 0.9991, 0.3339, 0.5146], ["N", 0.0, 0.5, 0.5009], ["N", 0.1667, 0.8333, 0.5009], ["N", 0.0, 0.0, 0.5009], ["N", 0.1667, 0.3333, 0.5009], ["N", 0.3333, 0.6667, 0.5009], ["N", 0.3333, 0.1667, 0.5009], ["N", 0.5, 0.5, 0.5009], ["N", 0.6667, 0.8333, 0.5009], ["N", 0.5, 0.0, 0.5009], ["N", 0.6667, 0.3333, 0.5009], ["N", 0.8333, 0.6667, 0.5009], ["N", 0.8333, 0.1667, 0.5009], ["Ga", 0.0, 0.5, 0.4614], ["Ga", 0.1667, 0.8333, 0.4614], ["Ga", 0.0, 0.0, 0.4614], ["Ga", 0.1667, 0.3333, 0.4614], ["Ga", 0.3333, 0.6667, 0.4614], ["Ga", 0.3333, 0.1667, 0.4614], ["Ga", 0.5, 0.5, 0.4614], ["Ga", 0.6667, 0.8333, 0.4614], ["Ga", 0.5, 0.0, 0.4614], ["Ga", 0.6667, 0.3333, 0.4614], ["Ga", 0.8333, 0.6667, 0.4614], ["Ga", 0.8333, 0.1667, 0.4614], ["N", 0.1667, 0.6667, 0.4485], ["N", 0.3333, 1.0, 0.4485], ["N", 0.1667, 0.1667, 0.4485], ["N", 0.3333, 0.5, 0.4485], ["N", 0.5, 0.8333, 0.4485], ["N", 0.5, 0.3333, 0.4485], ["N", 0.6667, 0.6667, 0.4485], ["N", 0.8333, 1.0, 0.4485], ["N", 0.6667, 0.1667, 0.4485], ["N", 0.8333, 0.5, 0.4485], ["N", 0.0, 0.8333, 0.4485], ["N", 1.0, 0.3333, 0.4485], ["Ga", 0.1667, 0.6667, 0.409], ["Ga", 0.3333, 1.0, 0.409], ["Ga", 0.1667, 0.1667, 0.409], ["Ga", 0.3333, 0.5, 0.409], ["Ga", 0.5, 0.8333, 0.409], ["Ga", 0.5, 0.3333, 0.409], ["Ga", 0.6667, 0.6667, 0.409], ["Ga", 0.8333, 1.0, 0.409], ["Ga", 0.6667, 0.1667, 0.409], ["Ga", 0.8333, 0.5, 0.409], ["Ga", 0.0, 0.8333, 0.409], ["Ga", 1.0, 0.3333, 0.409], ["N", 0.0, 0.5, 0.3961], ["N", 0.1667, 0.8333, 0.3961], ["N", 0.0, 0.0, 0.3961], ["N", 0.1667, 0.3333, 0.3961], ["N", 0.3333, 0.6667, 0.3961], ["N", 0.3333, 0.1667, 0.3961], ["N", 0.5, 0.5, 0.3961], ["N", 0.6667, 0.8333, 0.3961], ["N", 0.5, 0.0, 0.3961], ["N", 0.6667, 0.3333, 0.3961], ["N", 0.8333, 0.6667, 0.3961], ["N", 0.8333, 0.1667, 0.3961], ["Ga", 0.0, 0.5, 0.3566], ["Ga", 0.1667, 0.8333, 0.3566], ["Ga", 0.0, 0.0, 0.3566], ["Ga", 0.1667, 0.3333, 0.3566], ["Ga", 0.3333, 0.6667, 0.3566], ["Ga", 0.3333, 0.1667, 0.3566], ["Ga", 0.5, 0.5, 0.3566], ["Ga", 0.6667, 0.8333, 0.3566], ["Ga", 0.5, 0.0, 0.3566], ["Ga", 0.6667, 0.3333, 0.3566], ["Ga", 0.8333, 0.6667, 0.3566], ["Ga", 0.8333, 0.1667, 0.3566], ["N", 0.1667, 0.6667, 0.3437], ["N", 0.3333, 1.0, 0.3437], ["N", 0.1667, 0.1667, 0.3437], ["N", 0.3333, 0.5, 0.3437], ["N", 0.5, 0.8333, 0.3437], ["N", 0.5, 0.3333, 0.3437], ["N", 0.6667, 0.6667, 0.3437], ["N", 0.8333, 1.0, 0.3437], ["N", 0.6667, 0.1667, 0.3437], ["N", 0.8333, 0.5, 0.3437], ["N", 0.0, 0.8333, 0.3437], ["N", 1.0, 0.3333, 0.3437], ["H", 0.3333, 1.0, 0.3231], ["H", 0.1667, 0.1667, 0.3231], ["H", 0.3333, 0.5, 0.3231], ["H", 0.5, 0.8333, 0.3231], ["H", 0.6667, 0.6667, 0.3231], ["H", 0.6667, 0.1667, 0.3231], ["H", 0.8333, 0.5, 0.3231], ["H", 0.0, 0.8333, 0.3231], ["H", 1.0, 0.3333, 0.3231], ["Ga", 0.0022, 0.5, 0.9993], ["Ga", 0.1641, 0.8299, 0.9965], ["Ga", 0.9985, 0.0, 0.0049], ["Ga", 0.165, 0.3329, 0.0004], ["Ga", 0.3294, 0.6666, 0.0014], ["Ga", 0.3316, 0.1686, 0.0009], ["Ga", 0.4994, 0.5064, 0.9969], ["Ga", 0.6704, 0.838, 0.9995], ["Ga", 0.5075, 0.0015, 0.0007], ["Ga", 0.6649, 0.3324, 0.9955], ["Ga", 0.8345, 0.6719, 0.0003], ["Ga", 0.837, 0.174, 0.0012], ["N", 0.1648, 0.6682, 0.0138], ["N", 0.336, 0.0007, 0.0109], ["N", 0.1666, 0.1672, 0.0143], ["N", 0.3325, 0.4999, 0.0124], ["N", 0.5016, 0.8324, 0.0128], ["N", 0.4998, 0.3377, 0.0109], ["N", 0.6659, 0.6693, 0.0125], ["N", 0.8333, 0.0039, 0.0142], ["N", 0.6678, 0.1717, 0.013], ["N", 0.8322, 0.5013, 0.0107], ["N", 0.0028, 0.8345, 0.0134], ["N", 0.0021, 0.3359, 0.0143], ["Ga", 0.1658, 0.6668, 0.0523], ["Ga", 0.3331, 0.9991, 0.0514], ["Ga", 0.1674, 0.1677, 0.0533], ["Ga", 0.3337, 0.4998, 0.0519], ["Ga", 0.5004, 0.8331, 0.0524], ["Ga", 0.5012, 0.335, 0.0511], ["Ga", 0.6659, 0.6667, 0.0519], ["Ga", 0.8323, 0.0005, 0.0532], ["Ga", 0.6668, 0.1683, 0.0522], ["Ga", 0.8329, 0.4994, 0.0511], ["Ga", 0.0009, 0.8321, 0.0526], ["Ga", 0.0005, 0.3341, 0.0529], ["N", 0.0, 0.5, 0.0653], ["N", 0.1667, 0.8333, 0.0653], ["N", 0.0, 0.0, 0.0653], ["N", 0.1667, 0.3333, 0.0653], ["N", 0.3333, 0.6667, 0.0653], ["N", 0.3333, 0.1667, 0.0653], ["N", 0.5, 0.5, 0.0653], ["N", 0.6667, 0.8333, 0.0653], ["N", 0.5, 0.0, 0.0653], ["N", 0.6667, 0.3333, 0.0653], ["N", 0.8333, 0.6667, 0.0653], ["N", 0.8333, 0.1667, 0.0653], ["Ga", 0.0, 0.5, 0.1048], ["Ga", 0.1667, 0.8333, 0.1048], ["Ga", 0.0, 0.0, 0.1048], ["Ga", 0.1667, 0.3333, 0.1048], ["Ga", 0.3333, 0.6667, 0.1048], ["Ga", 0.3333, 0.1667, 0.1048], ["Ga", 0.5, 0.5, 0.1048], ["Ga", 0.6667, 0.8333, 0.1048], ["Ga", 0.5, 0.0, 0.1048], ["Ga", 0.6667, 0.3333, 0.1048], ["Ga", 0.8333, 0.6667, 0.1048], ["Ga", 0.8333, 0.1667, 0.1048], ["N", 0.1667, 0.6667, 0.1178], ["N", 0.3333, 1.0, 0.1178], ["N", 0.1667, 0.1667, 0.1178], ["N", 0.3333, 0.5, 0.1178], ["N", 0.5, 0.8333, 0.1178], ["N", 0.5, 0.3333, 0.1178], ["N", 0.6667, 0.6667, 0.1178], ["N", 0.8333, 1.0, 0.1178], ["N", 0.6667, 0.1667, 0.1178], ["N", 0.8333, 0.5, 0.1178], ["N", 0.0, 0.8333, 0.1178], ["N", 1.0, 0.3333, 0.1178], ["Ga", 0.1667, 0.6667, 0.1573], ["Ga", 0.3333, 1.0, 0.1573], ["Ga", 0.1667, 0.1667, 0.1573], ["Ga", 0.3333, 0.5, 0.1573], ["Ga", 0.5, 0.8333, 0.1573], ["Ga", 0.5, 0.3333, 0.1573], ["Ga", 0.6667, 0.6667, 0.1573], ["Ga", 0.8333, 1.0, 0.1573], ["Ga", 0.6667, 0.1667, 0.1573], ["Ga", 0.8333, 0.5, 0.1573], ["Ga", 0.0, 0.8333, 0.1573], ["Ga", 1.0, 0.3333, 0.1573], ["N", 0.0, 0.5, 0.1702], ["N", 0.1667, 0.8333, 0.1702], ["N", 0.0, 0.0, 0.1702], ["N", 0.1667, 0.3333, 0.1702], ["N", 0.3333, 0.6667, 0.1702], ["N", 0.3333, 0.1667, 0.1702], ["N", 0.5, 0.5, 0.1702], ["N", 0.6667, 0.8333, 0.1702], ["N", 0.5, 0.0, 0.1702], ["N", 0.6667, 0.3333, 0.1702], ["N", 0.8333, 0.6667, 0.1702], ["N", 0.8333, 0.1667, 0.1702], ["Ga", 0.0, 0.5, 0.2097], ["Ga", 0.1667, 0.8333, 0.2097], ["Ga", 0.0, 0.0, 0.2097], ["Ga", 0.1667, 0.3333, 0.2097], ["Ga", 0.3333, 0.6667, 0.2097], ["Ga", 0.3333, 0.1667, 0.2097], ["Ga", 0.5, 0.5, 0.2097], ["Ga", 0.6667, 0.8333, 0.2097], ["Ga", 0.5, 0.0, 0.2097], ["Ga", 0.6667, 0.3333, 0.2097], ["Ga", 0.8333, 0.6667, 0.2097], ["Ga", 0.8333, 0.1667, 0.2097], ["N", 0.1667, 0.6667, 0.2226], ["N", 0.3333, 1.0, 0.2226], ["N", 0.1667, 0.1667, 0.2226], ["N", 0.3333, 0.5, 0.2226], ["N", 0.5, 0.8333, 0.2226], ["N", 0.5, 0.3333, 0.2226], ["N", 0.6667, 0.6667, 0.2226], ["N", 0.8333, 1.0, 0.2226], ["N", 0.6667, 0.1667, 0.2226], ["N", 0.8333, 0.5, 0.2226], ["N", 0.0, 0.8333, 0.2226], ["N", 1.0, 0.3333, 0.2226], ["H", 0.3333, 1.0, 0.2432], ["H", 0.1667, 0.1667, 0.2432], ["H", 0.3333, 0.5, 0.2432], ["H", 0.5, 0.8333, 0.2432], ["H", 0.6667, 0.6667, 0.2432], ["H", 0.6667, 0.1667, 0.2432], ["H", 0.8333, 0.5, 0.2432], ["H", 0.0, 0.8333, 0.2432], ["H", 1.0, 0.3333, 0.2432], ["Ca", 0.5011, 0.3432, 0.7439], ["Ca", 0.391, 0.3509, 0.8209], ["Ca", 0.7801, 0.5154, 0.8658], ["N", 0.5789, 0.8106, 0.8187], ["N", 0.3355, 0.205, 0.6089], ["O", 0.232, 0.6741, 0.694], ["O", 0.5442, 0.9406, 0.7186], ["O", 0.1405, 0.1381, 0.9203], ["O", 0.6924, 0.4895, 0.6556], ["O", 0.6956, 0.0442, 0.9186], ["N", 0.8432, 0.1873, 0.9625], ["N", 0.6964, 0.8222, 0.6034], ["N", 0.6384, 0.0877, 0.8301], ["Ca", 0.675, 0.5141, 0.9371], ["Ca", 0.7511, 0.1233, 0.7351], ["Ca", 0.9592, 0.9195, 0.8339], ["Ca", 0.4741, 0.7539, 0.6949], ["O", 0.9922, 0.3174, 0.9179], ["O", 0.1915, 0.3495, 0.6015], ["O", 0.1646, 0.1244, 0.815], ["Ca", 0.1661, 0.7873, 0.7848], ["O", 0.4359, 0.8009, 0.6483], ["Ca", 0.1331, 0.5673, 0.7339], ["Si", 0.005, 0.3254, 0.9509], ["Ca", 0.4003, 0.0017, 0.8438], ["O", 0.8294, 0.7144, 0.9634], ["O", 0.4159, 0.1036, 0.898], ["O", 0.4557, 0.9578, 0.606], ["Ca", 0.3381, 0.6393, 0.8166], ["O", 0.488, 0.5599, 0.7965], ["N", 0.1042, 0.7893, 0.6067], ["O", 0.4997, 0.5332, 0.9599], ["N", 0.5207, 0.3957, 0.8976], ["O", 0.6476, 0.7048, 0.6719], ["Ca", 0.7658, 0.3022, 0.9202], ["Ca", 0.553, 0.2902, 0.6344], ["Ca", 0.9086, 0.0826, 0.9014], ["Si", 0.3344, 0.357, 0.6136], ["O", 0.8702, 0.8601, 0.9187], ["O", 0.1833, 0.3715, 0.723], ["O", 0.2702, 0.4394, 0.8421], ["Ca", 0.0115, 0.2387, 0.6299], ["N", 0.1342, 0.2886, 0.9624], ["O", 0.9958, 0.994, 0.9646], ["O", 0.3248, 0.2585, 0.7744], ["O", 0.8126, 0.1134, 0.6029], ["Ca", 0.595, 0.1661, 0.788], ["O", 0.1778, 0.6641, 0.9183], ["O", 0.9893, 0.0183, 0.6034], ["O", 0.6881, 0.5521, 0.7571], ["Si", 0.5032, 0.2543, 0.882], ["Ca", 0.1567, 0.0964, 0.7262], ["Ca", 0.4927, 0.1077, 0.7037], ["O", 0.1473, 0.8935, 0.8624], ["N", 0.9221, 0.3573, 0.7174], ["O", 0.9925, 0.6128, 0.7622], ["O", 0.791, 0.8161, 0.7328], ["Si", 0.8287, 0.9724, 0.6131], ["O", 0.5482, 0.0024, 0.9631], ["O", 0.627, 0.243, 0.7433], ["O", 0.835, 0.5271, 0.909], ["O", 0.3442, 0.0434, 0.7959], ["Ca", 0.1306, 0.5005, 0.888], ["O", 0.2485, 0.7698, 0.8313], ["O", 0.9597, 0.1256, 0.7162], ["N", 0.1388, 0.0209, 0.6778], ["O", 0.012, 0.0813, 0.8653], ["O", 0.777, 0.7569, 0.7978], ["Si", 0.68, 0.6518, 0.7337], ["Ca", 0.3351, 0.4774, 0.7597], ["Ca", 0.5202, 0.8166, 0.7592], ["Si", 0.6256, 0.6875, 0.8132], ["O", 0.2806, 0.1485, 0.9633], ["O", 0.71, 0.3863, 0.6035], ["Ca", 0.8414, 0.3506, 0.6744], ["Si", 0.1066, 0.7496, 0.846], ["Si", 0.2355, 0.1002, 0.7884], ["O", 0.2909, 0.653, 0.7702], ["O", 0.6591, 0.2698, 0.8722], ["N", 0.1868, 0.7829, 0.6302], ["N", 0.7095, 0.8823, 0.9606], ["O", 0.0052, 0.7387, 0.8208], ["N", 0.0516, 0.3215, 0.6722], ["O", 0.519, 0.6252, 0.7325], ["O", 0.8937, 0.2992, 0.8541], ["O", 0.6267, 0.1792, 0.665], ["O", 0.8592, 0.0344, 0.8153], ["Ca", 0.2068, 0.5494, 0.6568], ["O", 0.4148, 0.2186, 0.853], ["Ca", 0.0179, 0.7339, 0.9115], ["Si", 0.3493, 0.8065, 0.6212], ["O", 0.8994, 0.7206, 0.6707], ["Ca", 0.3461, 0.3832, 0.9292], ["Ca", 0.8855, 0.5929, 0.6219], ["O", 0.8379, 0.0087, 0.6454], ["Ca", 0.825, 0.5788, 0.7958], ["N", 0.0366, 0.4883, 0.9619], ["Ca", 0.0371, 0.2346, 0.835], ["Ca", 0.8759, 0.9486, 0.7719], ["Ca", 0.1573, 0.9959, 0.6294], ["Ca", 0.8988, 0.9378, 0.6842], ["O", 0.644, 0.6018, 0.8394], ["Si", 0.7028, 0.0338, 0.9508], ["O", 0.4773, 0.4879, 0.6004], ["O", 0.3582, 0.5565, 0.9053], ["Ca", 0.5336, 0.6592, 0.6305], ["O", 0.7058, 0.5658, 0.7076], ["Si", 0.1348, 0.1396, 0.9525], ["Si", 0.8453, 0.8569, 0.9504], ["N", 0.6876, 0.0211, 0.7771], ["Si", 0.7321, 0.6197, 0.6755], ["Si", 0.7381, 0.2499, 0.8433], ["Ca", 0.4657, 0.5372, 0.8713], ["Ca", 0.8167, 0.4656, 0.7364], ["Ca", 0.2605, 0.2724, 0.6801], ["O", 0.3396, 0.6759, 0.6037], ["Si", 0.1683, 0.6564, 0.9509], ["Ca", 0.4834, 0.7138, 0.9365], ["O", 0.7347, 0.3659, 0.8218], ["N", 0.1621, 0.8043, 0.9591], ["Ca", 0.1297, 0.8029, 0.6777], ["O", 0.0284, 0.621, 0.8665], ["O", 0.3152, 0.6714, 0.964], ["O", 0.1157, 0.9882, 0.7677], ["O", 0.6509, 0.3271, 0.9588], ["Si", 0.6913, 0.9876, 0.8116], ["Ca", 0.3712, 0.0205, 0.941], ["Si", 0.0279, 0.2949, 0.7067], ["Ca", 0.2067, 0.1021, 0.879], ["O", 0.3762, 0.2242, 0.7113], ["O", 0.3455, 0.4173, 0.6445], ["Ca", 0.6316, 0.0226, 0.6386]]}, "definitions": "The barrier for holes is the channel's valence edge less the insulator's, and that for electrons is the insulator's conduction edge less the channel's. By our own rule, the glass's valence edge passes over one filled level for every 20 anions, which in oxides usually puts it 0.2 to 0.7 eV under the highest, and with nitrogen can put it further. Its conduction edge passes over up to as many empty levels that are spread over fewer than ten atoms.", "run_times": ["r²SCAN and HSE06 on the channel's crystal (4 atoms): 11 s on 16 vCPUs (Intel Xeon).", "melt, quench and vibrations of the glass with PET-MAD, 6 runs (116 atoms): 1,782 to 2,125 s each on 4 vCPUs (AMD EPYC).", "r²SCAN relaxation of the glass in the DFT code, 6 runs (116 atoms): 128 to 1,029 s each on 16 vCPUs (AMD EPYC, Intel Xeon).", "levels of the glass in the DFT code, once with HSE06 and twice with dielectric-dependent PBE0, 6 runs (116 atoms): 261 to 667 s each on 16 vCPUs (AMD EPYC, Intel Xeon).", "melt and quench of the insulator on the channel with PET-MAD, 10 runs (300 atoms): 845 to 1,968 s each on 16 vCPUs (AMD EPYC, Intel Xeon).", "r²SCAN relaxation of the stack in the DFT code, 10 runs (390 atoms): 412 to 1,618 s each on 16 vCPUs (AMD EPYC, Intel Xeon)."]}